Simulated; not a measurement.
{"formula": "K3NaSn3Se8", "space_group": "P4/nbm", "property": "the band gap in LAK, TASK, mTASK or HLE17, semilocal stand-ins for a hybrid", "method": {"name": "a meta-GGA made for gaps, starting from the crystal as relaxed in r²SCAN+rVV10", "program": "VASP 6.6.1", "settings": {"functional": "TASK"}, "run_in": "TASK", "in_general": "Each meta-GGA is self-consistent on the ground state's structure and magnetic order, without spin–orbit coupling. Against measured gaps, our mean signed errors for s–p semiconductors and for insulators over 4.5 eV were: TASK +0.1 and −0.5 eV, mTASK +0.4 and +0.5, LAK −0.2 and −2.4, HLE17 −0.3 and −1.7, and r²SCAN −0.6 and −2.5. All were low for oxides with empty d shells, and TASK averaged −0.7 in oxides and fluorides. VASP gives the levels, and our own scripts find the band edges. Any check in GPAW calls Libxc through a wrapper of our own for LAK and HLE17, and makes some of its PAW files afresh."}, "values": {"band_gap_in_TASK_in_eV": 2.41, "excess_of_the_least_direct_gap_over_the_band_gap_in_TASK_in_eV": 0}, "structure": {"origin_choice": 2, "cell": {"a": 8.1, "c": 13.712}, "sites": [["K", "2a", 0.25, 0.25, 0], ["K", "4g", 0.25, 0.25, 0.2743], ["Na", "2c", 0.75, 0.25, 0], ["Sn", "2d", 0.75, 0.25, 0.5], ["Sn", "4h", 0.75, 0.25, 0.2445], ["Se", "8m", 0.0671, 0.9329, 0.145], ["Se", "8m", 0.0837, 0.9163, 0.6232]], "relaxed_in": "r²SCAN+rVV10", "starting_structure": "a measured one from the Crystallography Open Database"}, "notes_on_the_results": {"notes": ["Band gap in TASK, by VASP, on the structure that r²SCAN+rVV10 gave: 2.41 eV, direct, at Γ.", "Band gap in r²SCAN+rVV10 itself, by our DFT code in the ground state: 1.84 eV, direct, at Γ."]}, "run_times": {"this_calculation": ["VASP, TASK ground state and band-edge search (30 atoms, 18 k-points): 29 min on 16 vCPUs (Intel Xeon)."]}}